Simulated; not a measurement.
{"formula": "CaSn2Bi", "space_group": "P4/mmm", "property": "orbital make-up of the electronic states", "method": {"name": "r²SCAN+rVV10, with Löwdin's projections of the states", "program": "our DFT code", "known_error": "In our tests on 61 crystals, our DFT code and VASP agreed within 0.05 eV on a centre and 1 point on a share nine times in ten, but another choice of orbitals often changes a share by 10 to 60% of itself, and typically moves a centre by 0.1 eV, or by 0.3 for an early metal's d and 0.7 for a metal's p."}, "notes": ["Our DFT code projects the states on free atoms' orbitals, made orthogonal by Löwdin's method, and our own script averages over energy, so counts and shares are approximate.", "A shell's centre is the mean energy of the middle 80% of its filled states, over all its element's atoms, and its marks are the means around their 10% and 90% points. Its count includes its share of the bonds, so a formally empty shell has one too.", "Energies are from the Fermi level, and states are counted down to −17 eV. A shell may have gaps between its marks, so its centre is a mean and needn't be a level. Weight in a distant band can pull a mark far out, and the centre too.", "Densities of states are of both spins, and are converged to about 5%, except beside narrow peaks and in dips. Those at the Fermi level are averaged over about 0.1 eV, so beside a steep edge they take in its tail.", "The rest of the states lies in shells that aren't named, such as most elements' outer s, or in no orbital, as between the atoms. Most metals' empty p shells aren't projected on, so their neighbours' counts and shares take in part of that weight.", "The empty d shell of Ca is projected on for the shares, and not for the counts.", "The d shell of Ca is wide enough to take in part of the neighbours' states, so its weight at the Fermi level can be too high.", "These states are calculated without spin–orbit coupling, which would split Bi 6p and Sn 5p."], "values": {"filled_shells": {"Sn 5s": {"electrons_per_atom": 1.7, "centre_eV": -6.86, "lower_mark_eV": -9.2, "upper_mark_eV": -2.0}, "Sn 5p": {"electrons_per_atom": 2.7, "centre_eV": -2.86, "lower_mark_eV": -7.7, "upper_mark_eV": -0.5}, "Bi 6s": {"electrons_per_atom": 1.9, "centre_eV": -11.07, "lower_mark_eV": -12.0, "upper_mark_eV": -5.6}, "Bi 6p": {"electrons_per_atom": 3.5, "centre_eV": -2.82, "lower_mark_eV": -6.4, "upper_mark_eV": -0.8}}, "states_at_the_fermi_level_per_eV_per_atom": 0.57, "mean_states_per_eV_per_atom_in_ranges_from_the_fermi_level": {"−1.5 to 0 eV": 0.44, "−0.3 to 0 eV": 0.48, "0 to 0.3 eV": 0.52, "0 to 1.5 eV": 0.48}, "shares_at_the_fermi_level_percent": {"Sn 5p": 54, "Bi 6p": 17, "Ca 3d": 15, "Sn 5s": 7, "Bi 6s": 3, "the rest": 4}, "states_at_the_fermi_level_per_eV_per_atom_of_its_element": {"Ca 3d": 0.35, "Sn 5s": 0.075, "Sn 5p": 0.61, "Bi 6s": 0.068, "Bi 6p": 0.37}}, "structure": {"cell": {"a": 4.678, "c": 5.066}, "sites": [["Ca", "1a", 0, 0, 0], ["Sn", "2e", 0, 0.5, 0.5], ["Bi", "1c", 0.5, 0.5, 0]], "relaxed_in": "r²SCAN+rVV10", "starting_structure": "a calculated one from the Alexandria database"}, "ground_state": {"method": "r²SCAN+rVV10", "program": "our DFT code", "energy_above_hull_meV_per_atom": 74, "magnetic_order": "none"}, "notes_on_the_results": {"notes": ["Within 1.5 eV of the Fermi level the density of states, per eV and atom and averaged over about 0.1 eV, is highest (0.60) at +0.75 eV. Within 1.5 eV of the Fermi level it is lowest (0.35) at +0.40 eV."]}, "run_times": {"this_property": ["Our DFT code, r²SCAN+rVV10 single point with density of states, 2 runs (4 atoms, 448 k-points, 2,548-point k-mesh for the density of states): 23 to 29 s each on 4 vCPUs (AMD EPYC).", "Of these, the runs added for the analysis of the shells (methods run: r²SCAN+rVV10) used 92 vCPU-seconds.", "Of these, the runs added for the analysis of the Fermi level (methods run: r²SCAN+rVV10) used 1.9 vCPU-minutes.", "A calculation may also rest on runs that weren't added for it."]}}